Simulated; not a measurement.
{"material": "amorphous In₆₉Ga₂₁Al₁₀ oxide", "nominal_atomic_percent": {"Al": 4.0, "Ga": 8.4, "In": 27.6, "O": 60.0}, "how_its_cells_were_made": "The learned potential PET-MAD-S 1.6 cooled 6 melts of about 100 atoms (starting temperature 3300 to 4000 K) at 74 to 87 K/ps, with its pressure corrected to DFT's, to 45% of their starting temperature, and then to 300 K in a few ps. VASP, in r²SCAN+rVV10 without spin, then relaxed each glass's atoms and volume at 0 K. Springs kept the hot anions from pairing. So fast a quench leaves more disorder than a real glass has, and the composition may really crystallise or unmix.", "cell": "Number 5 of 6. One cell's values scatter about the glass's.", "atoms_in_the_cell": {"Al": 4, "Ga": 8, "In": 28, "O": 60}, "structure": {"method": "A learned potential's quench, last relaxed in r²SCAN+rVV10 by our DFT code.", "cubic_cell_side_angstrom": 10.878, "positions_angstrom": {"Al": [[4.04, 3.12, 9.21], [0.17, 3.45, 5.02], [9.56, 9.04, 4.71], [5.56, 5.75, 10.48]], "Ga": [[6.66, 6.69, 2.18], [1.13, 5.81, 8.35], [10.61, 9.13, 0.08], [2.01, 9.73, 8.74], [9.25, 5.97, 4.5], [5.03, 7.13, 5.06], [6.69, 9.32, 3.68], [6.56, 2.72, 9.98]], "In": [[9.93, 10.75, 7.75], [4.19, 9.96, 5.91], [6.25, 1.46, 2.3], [9.26, 1.24, 10.45], [3.38, 5.13, 2.3], [3.38, 4.59, 6.24], [7.59, 9.41, 0.18], [5.87, 1.97, 6.93], [1.53, 7.38, 5.03], [2.89, 2.17, 3.41], [1.15, 0.11, 5.18], [0.82, 4.04, 0.09], [9.86, 7.41, 7.35], [1.17, 2.47, 7.97], [8.4, 1.35, 4.89], [6.93, 6.33, 7.43], [2.28, 1.41, 0.5], [6.95, 9.71, 7.86], [4.8, 10.62, 10.62], [10.55, 0.98, 2.44], [9.06, 3.58, 7.81], [2.81, 7.62, 0.48], [8.98, 6.21, 10.26], [0.3, 6.53, 2.14], [3.26, 9.99, 2.87], [3.87, 7.37, 7.93], [8.4, 3.94, 1.91], [6.06, 4.33, 4.22]], "O": [[9.7, 10.57, 0.95], [3.85, 3.93, 4.17], [0.2, 4.24, 8.84], [8.1, 5.12, 8.78], [5.97, 9.21, 9.69], [5.01, 1.69, 9.74], [10.56, 4.77, 3.96], [5.25, 4.09, 10.08], [8.73, 5.91, 6.23], [0.14, 2.11, 0.56], [2.1, 6.49, 3.22], [10.73, 6.86, 9.2], [6.83, 0.23, 3.84], [6.7, 0.39, 0.62], [9.13, 8.03, 0.31], [10.09, 1.85, 8.61], [9.95, 5.12, 1.0], [5.37, 0.05, 7.23], [1.75, 5.75, 0.68], [0.25, 9.78, 9.3], [4.88, 8.93, 4.17], [10.03, 10.68, 4.19], [7.08, 5.91, 0.54], [5.52, 8.12, 6.64], [8.08, 2.88, 0.09], [9.67, 2.83, 5.94], [3.97, 9.2, 1.15], [8.06, 7.95, 8.15], [0.93, 8.35, 1.21], [7.91, 8.51, 4.73], [1.95, 9.26, 4.35], [10.3, 7.51, 3.98], [8.84, 2.14, 2.91], [0.82, 2.05, 4.11], [6.88, 8.49, 2.04], [4.43, 6.25, 0.85], [1.67, 0.39, 2.21], [6.73, 2.66, 5.22], [8.43, 10.53, 9.33], [2.77, 9.15, 7.14], [10.41, 9.12, 6.28], [2.82, 0.03, 9.91], [0.68, 6.42, 6.63], [4.14, 3.03, 7.45], [7.27, 2.56, 8.29], [5.3, 6.25, 3.4], [6.31, 3.51, 2.31], [2.47, 3.3, 1.66], [1.1, 0.53, 7.2], [4.19, 1.03, 2.02], [2.91, 5.4, 8.23], [5.48, 6.53, 8.94], [3.37, 6.69, 5.78], [3.27, 0.61, 4.76], [7.89, 5.59, 3.26], [1.49, 3.62, 6.22], [2.57, 8.03, 9.4], [2.37, 2.85, 9.72], [5.66, 5.44, 5.97], [8.21, 0.12, 6.57]]}}, "density": {"method": "The volume that VASP's r²SCAN+rVV10 gave after the learned potential's quench.", "known_error": "It was 4% from the measured density (root mean square) in 45 oxide glasses and dense films.", "g_per_cm3": 6.24}, "thermal_conductivity": {"method": "Calculated by the harmonic theory of Allen and Feldman, in r²SCAN+rVV10 without spin, by our plane-wave PAW DFT code. That relaxed the cell's atoms again at its volume, to 0.003 eV/Å, and found its force constants by perturbation theory, at 500 eV and Γ. They were interpolated to 4×4×4 wavevectors, with the long-ranged forces of the Born charges. A mode's diffusivity sums its couplings to the others by the heat flux, and we gave that sum's delta function a Gaussian's standard deviation of 1 meV, which is four spacings of the lower half of the modes. The modes have Bose–Einstein statistics, and the structure is frozen at every temperature. Anharmonicity, the long free paths of sound waves, any electrons' heat and a film's interfaces are left out.", "known_error": "It usually reads low, and it failed its check on films. For about 55 bulk oxide glasses at room temperature, it gave a median 0.8 of the measured value, and 0.65 to 1.1 for eight in ten. About a quarter of those were measured as diffusivities, which we multiplied by our own heat capacities. For 19 oxide and nitride films the median was 0.8 too, but that range was 0.5 to 1.6, and it predicted the changes between one laboratory's films no better than assuming none. In–Zn and In–Ga–Zn oxides read 0.45 to 0.75, and no oxide of Hf or Zr could be checked. Other temperatures are nearly unchecked, and the cold values can be much lower still, as Si₃N₄'s was at 100 K.", "at_300_k_w_per_m_k": 0.766, "along_x_y_and_z_at_300_k_w_per_m_k": [0.76, 0.795, 0.742], "by_temperature_w_per_m_k": {"100 K": 0.445, "150 K": 0.575, "200 K": 0.663, "250 K": 0.724, "300 K": 0.766, "400 K": 0.818, "500 K": 0.846, "600 K": 0.863}}, "dielectric_response": {"method": "Perturbation theory in r²SCAN+rVV10 by our DFT code, on a shifted 2×2×2 mesh, with the ions' part from the harmonic modes at Γ. One soft mode can dominate that part in a cell.", "known_error": "These weren't themselves checked against measurements. In 356 oxide cells both constants were a median 2% above those of a method in VASP, whose static constant erred by about 25% against measured oxides. That one was 1.6 to 1.8 times too high for five of nine films with much La or Zr, and only 0.4 to 0.6 of the four highest measured constants, those of Nb₂O₅, SrTa₂O₆, LaLuO₃ and a bismuth borate.", "electronic_dielectric_constant": 4.1, "static_dielectric_constant": 15.7, "mean_born_charges_e": {"Al": 2.77, "Ga": 2.9, "In": 3.24, "O": -2.09}}, "run_times": ["r²SCAN+rVV10 relaxation, perturbation theory with a field and Allen–Feldman sums in our DFT code (100 atoms): 686 s on 16 vCPUs (AMD EPYC)."]}